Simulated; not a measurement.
{"formula": "In2NpI4Br2", "space_group": "C2/m", "property": "magnetic ground state among collinear orders", "method": {"name": "r²SCAN+rVV10", "program": "dft", "known_error": "On compounds of Ce, Yb and the actinides in our tests, it told rightly whether a magnet has a net moment or is an antiferromagnet in 29 of 41, and gave moments to 30 of 43 that have no magnetic order."}, "notes": ["The moments are spins alone, and a site's is that within a sphere whose radius is about 0.4 of its atom's shortest bond.", "The values with spin–orbit coupling rest on a further run, with no atom moved and the spins started along c. All the others leave it out. A small change in an actinide's spin doesn't show that the coupling matters little.", "A partly filled 5f shell has several states in r²SCAN, and a calculation can end in one that is up to 0.1 eV per atom above the lowest, with another gap and another ranking of the magnetic orders.", "The moments on neptunium are the spins alone, without the orbital moment, which opposes the spin and is usually as large or larger. The real moments on neptunium, and their order, may be quite different, or they may vanish.", "r²SCAN puts the filled 5f levels of neptunium too high and the empty ones too low, so the real gap may be much wider than r²SCAN's, as it was by 1.5 to 2 eV in our tests of three dioxides."], "caution": "Some of these results are doubtful; see the notes after them.", "structure": {"cell": {"a": 13.268, "b": 8.166, "c": 6.729, "beta": 101.42}, "sites": [["In", "4i", 0.3063, 0, 0.7828], ["Np", "2a", 0, 0, 0], ["I", "8j", 0.1041, 0.256, 0.7917], ["Br", "4i", 0.1635, 0, 0.3154]], "relaxed_in": "r²SCAN+rVV10", "starting_structure": "a calculated one from the Alexandria database"}, "values": {"magnetic_order": "ferromagnetic", "kind_of_order_is_decided_in_this_method": false, "net_moment_μB_per_formula_unit": 3.0, "magnetisation_T": 0.098, "site_moments_μB": {"Np": 3.02, "I": -0.04, "Br": -0.04}, "with_spin_orbit": {"sizes_of_spin_moments_μB": {"Np": 2.86}, "net_spin_moment_μB_per_formula_unit": 2.89}, "without_it_on_the_same_k_points": {"sizes_of_spin_moments_μB": {"Np": 3.02}, "net_spin_moment_μB_per_formula_unit": 3.0}, "list_of_orders": [{"order": "spins opposed in all of the Np–Np pairs at 6.73 Å and none at 7.79 Å", "energy_meV_per_magnetic_atom": -0.5}, {"order": "spins opposed in none of the Np–Np pairs at 6.73 Å and half at 7.79 Å", "energy_meV_per_magnetic_atom": -0.4}, {"order": "spins opposed in all of the Np–Np pairs at 6.73 Å and half at 7.79 Å", "energy_meV_per_magnetic_atom": -0.4}, {"order": "spins opposed in none of the Np–Np pairs at 6.73 Å and all at 7.79 Å", "energy_meV_per_magnetic_atom": -0.1}, {"order": "parallel spins", "energy_meV_per_magnetic_atom": 0}]}, "ground_state": {"method": "r²SCAN+rVV10", "program": "dft", "energy_above_hull_meV_per_atom": 126}, "notes_on_the_results": {"notes": ["A run with spin–orbit coupling can settle in several states, so it was started both afresh and from the saved density of a run without the coupling. The start from the density gives the values with the coupling, since it ended 775 meV per Np atom below the fresh start, which had a gap of 0.58 eV. These starts can't rule out a still lower state. Each run that read the density was on the DFT code, and its time includes a repeat of the run that saved it.", "By their coarse meshes of k-points, the list's energies can be several meV off.", "The lowest orders that were compared lie within 1 meV per magnetic atom of each other, so in this method the crystal would order only below about 10 K, if at all, unless other pairs of spins couple more strongly.", "The crystal's relaxation moved far from the starting structure.", "The magnetic order is undecided, since the lowest states are too close to rank with confidence. One of them has opposed spins and no net moment, and the values are for another.", "No state is clearly lower than this one, of those found from ten collinear starts. The list's distances and energies, per Np, are from rougher runs with fewer k-points, on the structure relaxed from parallel spins. With the full k-points, and relaxed only where that promised a gain, the best other state lies 0.2 meV per Np lower. That is so slight that parallel spins are shown by convention. The gap depends on the order: in r²SCAN+rVV10 and on the same k-points, another state, with opposed spins and no net moment, has a gap that is 0.07 eV wider. In the rougher runs, an opposed order at −0.4 meV per Np has a gap in r²SCAN+rVV10 that is 0.13 eV wider than parallel spins'. The list leaves out further states, from 0.0 up."]}}